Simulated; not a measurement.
{"formula": "PaNI", "space_group": "R-3m", "property": "band gap", "method": {"name": "HSE06, without phonons or spin–orbit coupling", "program": "dft", "known_error": "We have no test on such magnets, and in our tests on four magnetic dioxides of actinides HSE06 missed the measured gap by 0.3 eV on average."}, "notes": ["HSE06's band edges were sought on its k-mesh, at points where the ground state's bands lie at or near their edges, and where its own levels pointed to a narrower gap. So a place that symmetry doesn't fix is usually taken from those bands, and is only rough.", "Spin–orbit coupling, which is left out, splits a partly filled f shell, and may change this gap markedly.", "Coordinates of k are in the reciprocal axes of the conventional cell.", "The remaining notes are on the crystal's structure and ground state.", "Few compounds of Pa have been made, so a missing competing phase is likelier than usual.", "A partly filled 5f shell has several states in r²SCAN, and a calculation can end in one that is up to 0.1 eV per atom above the lowest, with another gap and another ranking of the magnetic orders.", "r²SCAN puts the filled 5f levels of protactinium too high and the empty ones too low, so the real gap may be much wider than r²SCAN's, as it was by 1.5 to 2 eV in our tests of three dioxides.", "r²SCAN+rVV10 can choose the wrong magnetic order, or give one to a crystal that really has none."], "caution": "The crystal's structure or ground state is in some doubt; see the notes after the results.", "structure": {"cell": {"a": 3.933, "c": 32.707}, "sites": [["Pa", "6c", 0, 0, 0.2088], ["N", "6c", 0, 0, 0.1403], ["I", "6c", 0, 0, 0.3867]], "relaxed_in": "r²SCAN+rVV10", "starting_structure": "a calculated one, made by putting other elements into a structure from the Materials Project or the Crystallography Open Database and relaxing it with the learned potential PET-OMat"}, "values": {"band_gap_eV": 0.75, "gap_type": "direct", "valence_top_at": "near k = (0.37, 0.25, 0.5)", "conduction_bottom_at": "near k = (0.37, 0.25, 0.5)", "least_direct_gap_eV": 0.75, "band_gap_with_spin_orbit_eV": null, "sizes_of_the_largest_moments_within_atomic_spheres_μB": {"Pa": 0.52}}, "ground_state": {"method": "r²SCAN+rVV10", "program": "dft", "energy_above_hull_meV_per_atom": 0, "band_gap_eV": 0.62, "band_gap_with_spin_orbit_eV": 0.54, "magnetic_order": "antiferromagnetic"}, "notes_on_the_results": {"notes": ["The valence bands are as high at a point near k = (0.25, 0.38, 1), to within 0.01 eV.", "HSE06 with spin–orbit coupling isn't set up here for magnets. The change that the coupling makes in r²SCAN+rVV10 would leave a gap of 0.66 eV, but what it does to this partly filled shell there needn't hold in HSE06.", "The remaining notes are on the crystal's structure and ground state.", "The ground state's moments on protactinium are the spins alone, without the orbital moments that spin–orbit coupling brings. The real moments on protactinium, and their order, may be quite different, or they may vanish."]}, "run_times": {"this_property": ["HSE06 single point with band energies, 2 runs (6 atoms, 64 k-points, bands at 5 k-points, spin-polarised): 2.0 to 3.2 min each on 16 vCPUs (Intel Xeon).", "PBEsol+U single point, 2 runs (6 atoms, 16 k-points, spin-polarised): 9 to 10 s each on 4 vCPUs (Intel Xeon).", "PBEsol+U search for the lowest filling of the orbitals (6 atoms, 16 k-points, spin-polarised, light settings): 7 s on 4 vCPUs (Intel Xeon).", "Together these used 85 vCPU-minutes."]}}